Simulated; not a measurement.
{"material": "amorphous SiO₂/largely crystalline HfO₂ with an oxide layer of Sr, at 10.9×10¹⁴ cations/cm²", "family": "thinner and thicker dipole layers between amorphous silica and largely crystalline hafnia", "design": {"dopant": "Sr", "codopant": null, "share": 50, "cations": 12}, "added_cations_1e14_per_cm2": {"Sr": 10.88}, "method": "Learned potentials made this structure. NEP89 quenched the two films, and PET-MAD relaxed them, and then, with every mass set to 25 u, melted the middle of the stack at 5000 K, held it at 3200 K for 4.5 ps, cooled it to 1400 K in 9 ps and then to 100 K, and relaxed it. r²SCAN at 500 eV (PAW, Γ point, dipole correction) then relaxed it for up to 12 steps, towards 0.12 eV/Å. Atoms tagged 0 stayed where the potentials put them, and those tagged 2 moved as one body. The undoped stacks' and crystalline oxides' values were calculated beforehand in the DFT code, with the same PAW files. A threshold shift is the vacuum step of a blank, which is the same stack with a layer of HfO₂, less this stack's. The blank's layer has as many cations as this one. What HSE06 adds to the blank is taken from a blank with eight. No cell was tested for whether bonds still join the silica to the hafnia.", "check_against_measurements": "At this dose the method failed its check. With La, Al and Y, mean shifts from the blank were 0.37 V off, where predicting no shift gives 0.29, though the three came out in the measured order. From the stack with no layer, which wasn't the check's zero, they were 0.20 V off. The measured values were interpolated or scaled from other doses, and the other elements and quantities are unchecked at this one. Measured with Sr alone, in other stacks: the most negative of five caps of unknown dose (Kirsch et al., Applied Physics Letters, 2008), whose shifts were 0.25 to 0.6 V in size (Sivasubramani et al., VLSI Symposium 2007).", "limits": "There is no silicon channel, gate metal or fixed charge, and the layer was put at the interface by hand. The potentials have no explicit long-range electrostatics. PET-MAD's energies favour large dipoles more than r²SCAN's do, so it probably exaggerates differences between layers. The slab's free faces can set its gap. The melt's height is fixed by an assumed volume for each oxide, which the added thickness mostly repeats.", "note": "This is one small glass. Its step scatters from glass to glass by 0.6 to 1.2 V, depending on the layer, so only the mean of many is a prediction. A state's shares are as the DFT code divides it among the atoms, and another division would give other shares.", "zero_of_the_shifts": "The blank only adds HfO₂ to HfO₂, which should shift nothing, yet its vacuum step lies 0.41 ± 0.05 V from that of the stack with no layer, for an unknown cause. So the zero of these shifts is unsure by about that much, and those from the blank were mostly more negative than the measured ones.", "threshold_shift_of_all_cells_V": {"mean": -1.608, "standard_error": 0.092, "cells": 128, "mean_from_the_stack_with_no_layer": -1.198}, "r2SCAN": {"vacuum_step_hafnia_less_silica_eV": 0.11, "slab_gap_eV": 3.455, "highest_filled_state_shares": {"O": 0.92, "Si": 0.0, "Hf": 0.03, "Sr": 0.05}, "lowest_empty_state_shares": {"O": 0.66, "Si": 0.23, "Hf": 0.04, "Sr": 0.07}, "threshold_shift_V": -1.167, "largest_force_left_eV_per_angstrom": 0.088, "dopants": {"Sr": {"effective_coordination_number": 5.09, "oxygen_bond_angstrom": 2.518, "share_of_its_oxygens_on_Si": 0.66, "share_of_its_oxygens_on_Hf": 0.37}}, "Si_O_Si_bridges": 39, "oxygens_on_one_Si": 18, "O_O_bonds": 0}, "structure_from_the_learned_potentials": {"cell_angstrom": [10.5, 10.5, 30.0], "elements": "O Si O O Si O O O Si O O O Si Si O O Si O O Si Si Si O O O O O O O Si Si O O Si O Si Si O Si O O O O O O O Si O O Si O Si O Si O Si O O O Si O O O Si O O Si Si O O O O O O Hf O O Hf O Hf O Hf O O Hf O O O O O O Hf O O Hf Hf O O Hf O Hf O O O O O O Hf Hf Hf O Hf O Hf Hf O Hf O O O O Hf O O O Hf Hf O O Hf O O O Hf O O Hf O O O Hf O O O Sr O O O O O Sr Sr Sr O O Sr O Sr Sr O Sr Sr Sr Sr O Sr O O", "tags": "111010011110011110000000011011011100110100001000111110100110100100001011222122221211212122112121111122112111112221121122112212211222121112221221111111111111111111111111", "positions_angstrom": [[8.604, 7.049, 13.225], [0.597, 8.78, 10.899], [5.992, 6.161, 8.93], [5.727, 4.44, 7.174], [6.069, 7.801, 11.106], [9.86, 3.636, 5.774], [4.069, 10.345, 7.513], [6.175, 4.182, 13.266], [10.023, 7.597, 13.733], [6.954, 3.837, 9.525], [4.05, 6.004, 13.379], [3.89, 1.062, 5.17], [5.192, 7.603, 5.958], [6.205, 9.764, 13.814], [9.943, 4.109, 12.725], [3.129, 5.982, 9.137], [1.511, 6.319, 9.219], [2.062, 2.992, 5.523], [9.553, 6.292, 5.932], [6.739, 4.906, 8.331], [4.602, 10.347, 5.967], [10.162, 10.208, 6.4], [0.714, 2.523, 7.71], [4.682, 3.587, 5.086], [3.867, 2.398, 7.429], [3.908, 6.171, 17.561], [0.394, 8.033, 12.324], [0.279, 1.008, 5.603], [8.736, 2.017, 8.969], [8.524, 8.679, 9.246], [3.622, 2.554, 5.809], [1.366, 7.846, 9.825], [2.419, 1.903, 12.034], [5.092, 5.133, 12.472], [6.201, 0.14, 6.135], [4.479, 6.776, 8.802], [5.276, 5.269, 17.543], [1.655, 9.976, 11.228], [4.22, 1.172, 8.455], [3.269, 1.026, 9.75], [7.399, 4.626, 5.198], [4.439, 8.884, 5.26], [8.222, 4.952, 7.645], [5.248, 6.187, 5.164], [5.787, 1.495, 8.996], [1.017, 6.368, 7.64], [5.783, 4.693, 5.581], [9.318, 7.638, 8.268], [0.721, 5.343, 10.191], [10.226, 4.622, 14.258], [7.514, 7.927, 10.291], [1.986, 1.021, 10.813], [4.813, 0.127, 13.893], [8.778, 4.847, 6.098], [6.278, 8.581, 14.932], [7.301, 9.563, 6.638], [8.658, 9.953, 5.859], [0.352, 6.187, 14.116], [5.16, 2.101, 19.228], [10.303, 7.266, 7.024], [7.217, 1.825, 11.172], [10.142, 0.188, 7.954], [4.367, 7.405, 7.328], [7.211, 2.195, 9.635], [7.586, 9.566, 8.24], [0.325, 8.695, 6.37], [10.347, 1.604, 8.722], [0.586, 2.57, 6.095], [0.632, 1.57, 10.105], [6.732, 8.081, 6.235], [9.669, 9.279, 10.256], [4.772, 7.881, 10.065], [8.732, 9.336, 22.9], [5.233, 6.613, 23.099], [1.734, 8.087, 24.485], [0.184, 6.005, 17.422], [3.475, 1.691, 24.908], [10.48, 0.25, 23.378], [5.226, 4.083, 22.902], [10.48, 5.499, 23.385], [3.634, 0.297, 17.646], [5.235, 8.086, 24.489], [3.62, 5.205, 21.244], [5.238, 7.706, 19.305], [6.981, 0.249, 23.386], [8.732, 7.65, 19.146], [6.979, 1.688, 24.914], [6.986, 2.677, 20.974], [10.483, 9.382, 24.852], [1.731, 6.612, 23.097], [5.283, 4.095, 16.492], [8.721, 3.804, 20.775], [1.73, 1.363, 23.093], [6.679, 0.48, 17.542], [8.727, 2.835, 24.489], [1.694, 9.006, 20.792], [1.573, 10.353, 19.321], [3.433, 7.884, 21.136], [7.085, 1.205, 19.363], [0.951, 3.898, 15.007], [1.727, 2.834, 24.486], [6.986, 9.382, 24.862], [2.914, 8.252, 15.623], [1.662, 2.425, 19.097], [3.483, 6.943, 24.908], [3.644, 10.413, 21.012], [1.803, 5.16, 19.397], [5.201, 3.64, 20.802], [10.408, 1.132, 19.375], [3.412, 6.461, 19.627], [10.48, 1.688, 24.91], [3.481, 5.499, 23.383], [8.732, 6.613, 23.098], [3.264, 1.19, 19.404], [1.654, 3.747, 20.79], [8.73, 1.366, 23.096], [0.01, 6.387, 19.31], [10.452, 5.177, 21.213], [3.485, 9.385, 24.86], [10.484, 6.94, 24.913], [8.736, 10.36, 19.346], [8.813, 8.987, 20.779], [5.238, 9.333, 22.903], [5.231, 1.362, 23.1], [6.981, 5.233, 21.214], [8.734, 8.086, 24.486], [6.98, 5.498, 23.387], [1.842, 7.708, 19.107], [0.021, 7.884, 20.918], [3.48, 0.249, 23.382], [6.971, 4.131, 24.863], [1.737, 9.334, 22.899], [8.687, 2.453, 19.067], [5.227, 2.837, 24.488], [7.053, 7.899, 21.079], [10.463, 10.42, 21.271], [5.246, 8.93, 20.917], [8.722, 4.085, 22.905], [6.985, 6.939, 24.914], [1.728, 4.084, 22.903], [7.116, 6.479, 19.536], [10.473, 4.131, 24.859], [3.476, 4.134, 24.86], [6.698, 10.452, 21.001], [8.058, 2.562, 13.293], [5.339, 4.938, 19.186], [8.835, 4.394, 15.072], [5.954, 8.953, 12.266], [6.129, 6.302, 11.757], [10.422, 2.638, 20.918], [8.871, 5.683, 11.206], [1.949, 4.307, 12.121], [3.347, 8.457, 13.414], [6.566, 6.28, 17.411], [4.281, 4.192, 11.457], [9.975, 3.653, 17.162], [3.41, 2.67, 21.0], [4.869, 8.616, 16.954], [1.455, 9.525, 16.971], [10.314, 0.915, 17.362], [6.984, 6.055, 14.842], [2.128, 5.962, 15.942], [8.502, 10.004, 16.249], [4.869, 1.898, 11.976], [10.138, 8.66, 14.913], [5.038, 1.717, 16.33], [7.431, 0.304, 14.037], [8.731, 5.11, 19.232]]}, "structure_after_r2SCAN": {"cell_angstrom": [10.5, 10.5, 30.0], "elements": "O Si O O Si O O O Si O O O Si Si O O Si O O Si Si Si O O O O O O O Si Si O O Si O Si Si O Si O O O O O O O Si O O Si O Si O Si O Si O O O Si O O O Si O O Si Si O O O O O O Hf O O Hf O Hf O Hf O O Hf O O O O O O Hf O O Hf Hf O O Hf O Hf O O O O O O Hf Hf Hf O Hf O Hf Hf O Hf O O O O Hf O O O Hf Hf O O Hf O O O Hf O O Hf O O O Hf O O O Sr O O O O O Sr Sr Sr O O Sr O Sr Sr O Sr Sr Sr Sr O Sr O O", "tags": "111010011110011110000000011011011100110100001000111110100110100100001011222122221211212122112121111122112111112221121122112212211222121112221221111111111111111111111111", "positions_angstrom": [[8.595, 6.87, 12.922], [0.598, 8.762, 10.836], [5.997, 6.169, 8.897], [5.727, 4.44, 7.174], [6.106, 7.685, 11.025], [9.86, 3.636, 5.774], [4.069, 10.345, 7.513], [6.16, 3.988, 13.008], [10.003, 7.366, 13.499], [6.967, 3.818, 9.508], [3.974, 5.779, 13.062], [3.89, 1.062, 5.17], [5.192, 7.603, 5.958], [6.194, 9.541, 13.701], [9.92, 3.822, 12.431], [3.134, 5.971, 9.123], [1.523, 6.321, 9.198], [2.062, 2.992, 5.523], [9.553, 6.292, 5.932], [6.739, 4.906, 8.331], [4.602, 10.347, 5.967], [10.162, 10.208, 6.4], [0.714, 2.523, 7.71], [4.682, 3.587, 5.086], [3.867, 2.398, 7.429], [3.773, 5.7, 17.126], [0.448, 7.971, 12.229], [0.279, 1.008, 5.603], [8.744, 2.037, 8.923], [8.522, 8.667, 9.239], [3.622, 2.554, 5.809], [1.386, 7.866, 9.746], [2.453, 1.834, 12.047], [5.088, 4.945, 12.212], [6.201, 0.14, 6.135], [4.479, 6.776, 8.802], [5.152, 4.826, 17.097], [1.652, 9.952, 11.177], [4.22, 1.172, 8.455], [3.275, 1.006, 9.742], [7.399, 4.626, 5.198], [4.439, 8.884, 5.26], [8.222, 4.952, 7.645], [5.248, 6.187, 5.164], [5.795, 1.487, 8.924], [1.017, 6.368, 7.64], [5.783, 4.693, 5.581], [9.318, 7.638, 8.268], [0.72, 5.348, 10.149], [10.214, 4.352, 13.947], [7.532, 7.841, 10.215], [1.996, 0.999, 10.808], [4.788, -0.12, 13.787], [8.778, 4.847, 6.098], [6.285, 8.287, 14.726], [7.301, 9.563, 6.638], [8.658, 9.953, 5.859], [0.314, 5.922, 13.747], [4.99, 1.655, 18.805], [10.303, 7.266, 7.024], [7.217, 1.7, 11.086], [10.142, 0.188, 7.954], [4.367, 7.405, 7.328], [7.205, 2.165, 9.584], [7.586, 9.566, 8.24], [0.325, 8.695, 6.37], [10.347, 1.604, 8.722], [0.586, 2.57, 6.095], [0.646, 1.568, 10.097], [6.732, 8.081, 6.235], [9.662, 9.284, 10.239], [4.766, 7.859, 10.046], [8.548, 8.814, 22.444], [5.049, 6.092, 22.644], [1.55, 7.566, 24.03], [-0.055, 5.647, 16.981], [3.291, 1.17, 24.453], [10.296, -0.271, 22.923], [5.042, 3.562, 22.447], [10.296, 4.978, 22.93], [3.434, -0.059, 17.203], [5.051, 7.565, 24.034], [3.419, 4.703, 20.764], [5.046, 7.211, 18.881], [6.797, -0.272, 22.931], [8.527, 7.212, 18.684], [6.795, 1.167, 24.458], [6.798, 2.18, 20.577], [10.299, 8.861, 24.397], [1.547, 6.091, 22.642], [5.237, 3.675, 16.028], [8.528, 3.326, 20.331], [1.545, 0.842, 22.638], [6.393, -0.135, 17.271], [8.543, 2.314, 24.034], [1.523, 8.532, 20.323], [1.393, 9.918, 18.875], [3.249, 7.387, 20.701], [6.896, 0.723, 19.003], [0.967, 3.654, 14.662], [1.543, 2.313, 24.031], [6.802, 8.861, 24.407], [2.836, 7.976, 15.225], [1.471, 1.996, 18.646], [3.298, 6.421, 24.453], [3.477, 9.913, 20.534], [1.6, 4.698, 18.899], [5.024, 3.161, 20.352], [10.226, 0.69, 18.979], [3.223, 5.99, 19.172], [10.295, 1.166, 24.454], [3.297, 4.978, 22.928], [8.548, 6.092, 22.643], [3.072, 0.754, 18.982], [1.479, 3.303, 20.331], [8.546, 0.844, 22.641], [-0.194, 5.95, 18.875], [10.279, 4.696, 20.762], [3.301, 8.864, 24.405], [10.3, 6.419, 24.458], [8.576, 9.894, 18.866], [8.618, 8.52, 20.324], [5.054, 8.812, 22.448], [5.047, 0.84, 22.644], [6.792, 4.726, 20.762], [8.55, 7.565, 24.031], [6.796, 4.977, 22.932], [1.694, 7.258, 18.642], [-0.16, 7.42, 20.448], [3.296, -0.272, 22.928], [6.786, 3.61, 24.408], [1.553, 8.813, 22.444], [8.477, 1.988, 18.649], [5.043, 2.316, 24.033], [6.871, 7.4, 20.64], [10.272, 9.933, 20.812], [5.058, 8.423, 20.486], [8.537, 3.564, 22.45], [6.8, 6.418, 24.459], [1.543, 3.562, 22.448], [6.939, 6.001, 19.105], [10.288, 3.61, 24.404], [3.292, 3.613, 24.405], [6.57, 9.934, 20.595], [8.106, 2.275, 13.205], [5.213, 4.454, 18.725], [8.842, 4.11, 14.777], [5.99, 8.836, 12.147], [6.129, 6.167, 11.609], [10.245, 2.169, 20.484], [8.846, 5.406, 11.0], [2.013, 4.244, 12.001], [3.349, 8.236, 13.075], [6.414, 5.879, 17.001], [4.322, 4.016, 11.152], [9.998, 3.21, 16.809], [3.219, 2.189, 20.56], [4.747, 8.288, 16.626], [1.351, 9.348, 16.437], [10.142, 0.584, 16.942], [7.024, 5.798, 14.584], [1.935, 5.782, 15.665], [8.367, 9.49, 16.176], [4.902, 1.796, 11.973], [10.071, 8.328, 14.758], [4.95, 1.311, 16.016], [7.402, 0.081, 13.957], [8.566, 4.655, 18.799]]}, "run_times": ["melt and quench of 2 cells with the learned potential PET-MAD, 64 runs (168 atoms): 3,206 to 5,577 s each on 4 vCPUs (AMD EPYC, Intel Xeon).", "r²SCAN relaxation, 128 runs (168 atoms): 98 to 1,326 s each on 16 vCPUs (AMD EPYC, Intel Xeon).", "HSE06 single point, 4 runs (168 atoms): 426 to 1,154 s each on 16 vCPUs (AMD EPYC, Intel Xeon)."]}